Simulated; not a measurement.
{"formula": "VO2Te", "space_group": "C2/m", "property": "Bader charges", "method": {"name": "r²SCAN+U+rVV10 (U = 1 eV on V), with Bader's analysis of the density", "program": "our DFT code", "known_error": "In our tests on over 100 crystals, our DFT code's and VASP's mean charges of an element differed by 0.01 e in the median, and by about 0.3 e at most, in perchlorates, where our DFT code's match a calculation with all the electrons."}, "notes": ["A Bader charge is not an oxidation state: in a salt it's usually smaller, and in an alloy it also counts how the atoms share the space.", "Our own script averages the atoms' charges, and gives any maximum of the density on a bond between two like atoms of a non-metal or metalloid to those atoms.", "Electrons between the atoms, as in an electride, count as an atom's unless the density has a maximum there.", "The values leave out spin–orbit coupling.", "The remaining notes are on the crystal's structure and ground state.", "r²SCAN+U+rVV10 can choose the wrong magnetic order, or give one to a crystal that really has none.", "A U can give moments to a compound with one d electron that really has none, as it does the metal SrVO₃, and VO₂, whose ions really pair.", "With a U, an order of the d orbitals can distort a crystal far more than it really does."], "caution": "The crystal's structure or ground state is in some doubt; see the notes after the results.", "structure": {"cell": {"a": 4.973, "b": 3.13, "c": 8.602, "beta": 106.71}, "sites": [["V", "2a", 0, 0, 0], ["O", "4i", 0.2698, 0, 0.8871], ["Te", "2d", 0, 0.5, 0.5]], "relaxed_in": "r²SCAN+U+rVV10 (U = 1 eV on V)", "starting_structure": "a calculated one from the Alexandria database"}, "values": {"mean_charges_e": {"V": 2.17, "O": -1.14, "Te": 0.12}, "mean_basin_volumes_Å3": {"V": 7.4, "O": 13.6, "Te": 29.6}}, "ground_state": {"method": "r²SCAN+U+rVV10", "program": "our DFT code", "energy_above_hull_meV_per_atom": 303, "magnetic_order": "ferromagnetic", "kind_of_order_is_decided_in_this_method": false}, "notes_on_the_results": {"notes": ["The remaining notes are on the crystal's structure and ground state.", "The crystal's relaxation moved far from the starting structure.", "The crystal's relaxation began in space group R-3m with 4 atoms in the primitive cell, and didn't keep that symmetry.", "The magnetic order is undecided, since the lowest states are too close to rank with confidence.", "The crystal comes out as a metal with its U, which suits insulators: a U favours moments, and an order of charges or orbitals that would open a gap can be missed."]}, "run_times": {"this_property": ["Our DFT code, r²SCAN+U+rVV10 single point with Bader charges (4 atoms, 3,240 k-points, spin-polarised): 47 s on 16 vCPUs (AMD EPYC)."]}}